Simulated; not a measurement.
{"formula": "CeNiC2", "space_group": "Amm2", "property": "relaxed structure and ground state", "method": {"name": "LAK", "program": "VASP 6.6.1", "in_general": "The crystal is relaxed with density functional theory in VASP, a plane-wave PAW code, using LAK, a meta-GGA functional, with spin. DFT starts from a learned potential's guess (PET-MAD or PET-OMat) where that lies near the starting structure, and from the starting structure too where the guess goes far. A few collinear magnetic orders are tried wherever a moment survives, and the relaxation keeps the starting symmetry unless such an order lowers it. All this is at 0 K, for perfectly ordered crystals, without zero-point energy, spin–orbit coupling, a Hubbard U or long-range dispersion forces. VASP gives the energies, forces and stresses, and our own optimiser moves the atoms and the cell, with the stress corrected for the finite cutoff."}, "notes": ["Ce's 4f electrons are in the valence. Functionals often place such levels poorly, and we haven't tested LAK on them."], "values": {"volume_Å3_per_atom": 13.83, "density_g_per_cm3": 6.69, "formation_energy_eV_per_atom": -0.248, "band_gap_eV": 0.0, "magnetic_order": "antiferromagnetic", "net_spin_moment_μB_per_formula_unit": 0.0, "largest_atomic_spin_moment_μB": 0.87}, "structure": {"cell": {"a": 3.937, "b": 4.55, "c": 6.178}, "sites": [["Ce", "2a", 0, 0, 0], ["Ni", "2b", 0.5, 0, 0.3923], ["C", "4e", 0.5, 0.1503, 0.6998]], "relaxed_in": "LAK", "starting_structure": "a calculated one from the Materials Project", "before_relaxation": {"space_group": "Amm2", "cell": {"a": 3.863, "b": 4.509, "c": 6.059}, "sites": [["Ce", "2a", 0, 0, 0], ["Ni", "2b", 0.5, 0, 0.3945], ["C", "4e", 0.5, 0.1526, 0.7037]]}}, "notes_on_the_results": {"notes": ["Relaxed CeNiC₂: space group Amm2, 4 atoms in the primitive cell, 13.83 Å³ per atom, 6.69 g/cm³", "Neighbours: Ce has 8 C (4 at 2.79 and 4 at 2.82 Å), 6 Ni (4 at 3.08 and 2 at 3.12 Å) and 6 Ce (4 at 3.84 and 2 at 3.94 Å). Ni has 4 C (2 at 1.99 and 2 at 2.02 Å) and 6 Ce (4 at 3.08 and 2 at 3.12 Å). C has 1 C at 1.37 Å, 2 Ni at 1.99 and 2.02 Å and 4 Ce (2 at 2.79 and 2 at 2.82 Å). The shortest Ni–Ni distance is 3.84 Å.", "Formation energy: −0.248 eV per atom, from fcc Ce (space group Fm-3m, antiferromagnetic in LAK), ferromagnetic fcc Ni (space group Fm-3m) and graphite (space group P6_3/mmc).", "Magnetism: antiferromagnetic, with no net moment. Spins are opposed in all of the Ce–Ce pairs at 3.84 Å and in all at 3.94 Å. The spins form alternating (102) layers, 2.4 Å apart. The moments within atomic spheres, whose radii are about 0.4 of each atom's shortest bond and so grow with it, are Ce ±0.87 μB.", "This is the lowest state found from nine collinear starts (two more did not converge). On the structure relaxed from parallel spins, rougher runs with fewer k-points give the states these energies in meV per Ce, by the share of Ce–Ce pairs that are opposed: this order (all at 3.84 Å and all at 3.92 Å), −22; half at 3.84 Å and all at 3.92 Å, −14.2; all at 3.84 Å and none at 3.92 Å, −7.8; all at 3.84 Å and half at 3.92 Å, −6.7; parallel, 0. With each relaxed and with the full k-points, this state lies 16.8 meV per Ce below parallel spins. The list leaves out further states, from +52 up.", "Band gap (LAK): none, so it is a metal. The density of states at the Fermi level, averaged over about 0.1 eV, is 0.35 per eV per atom."]}, "run_times": {"this_calculation": ["VASP, LAK single point, 10 runs (light settings): from 2.0 min (4 atoms, 392 k-points) to 5.3 h (16 atoms, 112 k-points, spin-polarised) on 4 vCPUs (AMD EPYC), summing to 15 h.", "VASP, LAK single point, 4 runs (spin-polarised): from 48 min (16 atoms, 210 k-points) to 3.0 h (8 atoms, 576 k-points) on 16 vCPUs (AMD EPYC), summing to 6.8 h.", "The learned potential PET-OMat, finite-difference Hessian to precondition DFT's relaxation, 5 runs: from 8 s (8 atoms) to 21 s (4 atoms) on 4 vCPUs, summing to 56 s.", "VASP, LAK relaxation, 4 runs (spin-polarised): from 8.7 min (4 atoms, 384 k-points, 5 steps) to 48 min (8 atoms, 192 k-points, 4 steps) on 16 vCPUs (AMD EPYC), summing to 98 min.", "VASP, LAK single point, unfinished, 2 runs (spin-polarised, light settings): 6.0 h (8 atoms, 256 k-points) and 6.0 h (16 atoms, 112 k-points) on 4 vCPUs (AMD EPYC).", "VASP, LAK relaxation, unfinished (16 atoms, 96 k-points, spin-polarised): 6.0 h on 16 vCPUs (AMD EPYC).", "VASP, LAK single point with band energies (8 atoms, 576 k-points, bands at 188 k-points, spin-polarised): 97 min on 16 vCPUs (AMD EPYC).", "Together these used 366 vCPU-hours."]}}